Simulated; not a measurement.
{"formula": "Mo15N16", "space_group": "Cm", "property": "Bader charges", "method": {"name": "r²SCAN, with Bader's analysis of the density", "program": "our DFT code", "known_error": "In our tests on over 100 crystals, our DFT code's and VASP's mean charges of an element differed by 0.01 e in the median, and by about 0.3 e at most, in perchlorates, where our DFT code's match a calculation with all the electrons."}, "notes": ["Sites are numbered by element in the order of the structure's list, and are given only where an element's atoms differ by 0.05 e or more.", "A Bader charge is not an oxidation state: in a salt it's usually smaller, and in an alloy it also counts how the atoms share the space.", "Our own script averages the atoms' charges, and gives any maximum of the density on a bond between two like atoms of a non-metal or metalloid to those atoms.", "Electrons between the atoms, as in an electride, count as an atom's unless the density has a maximum there."], "values": {"mean_charges_e": {"Mo": 1.54, "N": -1.44}, "charges_of_unlike_sites_e": {"Mo1": 1.55, "Mo2": 1.52, "Mo3": 1.61, "Mo4": 1.53, "Mo5": 1.62, "Mo6": 1.5, "Mo7": 1.51, "Mo8": 1.48, "Mo9": 1.58, "N1": -1.38, "N2": -1.44, "N3": -1.47, "N4": -1.48, "N5": -1.47, "N6": -1.39, "N7": -1.47, "N8": -1.4, "N9": -1.48, "N10": -1.47}, "mean_basin_volumes_Å3": {"Mo": 10.7, "N": 9.8}}, "structure": {"cell": {"a": 9.996, "b": 11.422, "c": 7.471, "beta": 131.95}, "sites": [["Mo", "2a", 0, 0, 0], ["Mo", "2a", 0.2393, 0, 0.5288], ["Mo", "2a", 0.5314, 0, 0.0478], ["Mo", "4b", 0.0129, 0.1293, 0.5221], ["Mo", "4b", 0.0169, 0.3685, 0.5208], ["Mo", "4b", 0.0196, 0.2462, 0.025], ["Mo", "4b", 0.2386, 0.1207, 0.0237], ["Mo", "4b", 0.2394, 0.3791, 0.02], ["Mo", "4b", 0.2403, 0.2486, 0.5243], ["N", "2a", 0.0433, 0, 0.761], ["N", "2a", 0.4536, 0, 0.2621], ["N", "2a", 0.5339, 0, 0.7536], ["N", "2a", 0.9542, 0, 0.2618], ["N", "4b", 0.0355, 0.2506, 0.7574], ["N", "4b", 0.2153, 0.371, 0.2828], ["N", "4b", 0.2206, 0.1238, 0.2909], ["N", "4b", 0.2955, 0.3764, 0.7765], ["N", "4b", 0.3034, 0.1258, 0.7933], ["N", "4b", 0.4531, 0.2513, 0.2535]], "relaxed_in": "r²SCAN", "starting_structure": "a calculated one from the Materials Project"}, "ground_state": {"method": "r²SCAN", "program": "our DFT code", "energy_above_hull_meV_per_atom": 60, "magnetic_order": "none"}, "notes_on_the_results": {"notes": ["The remaining notes are on the crystal's structure and ground state.", "The crystal's relaxation began in space group Cc with 62 atoms in the primitive cell, and ended within 0.03 Å of the higher symmetry of space group Cm."]}, "run_times": {"this_property": ["Our DFT code, r²SCAN single point with Bader charges (31 atoms, 660 k-points): 2.2 min on 16 vCPUs (AMD EPYC)."]}}